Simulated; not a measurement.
{"material": "Ag₃Sn on SiGe(001)", "family": "metallic compounds on silicon and germanium", "design": {"semiconductor": "SiGe", "face": "(001)", "contact": "Ag3Sn"}, "name": "Ag₃Sn on SiGe(001)", "semiconductor": "SiGe", "semiconductor_face": "(001)", "contact": "Ag3Sn", "contact_structure": "relaxed from COD 9011118", "contact_space_group": "Pmmn", "spin": "none, so any magnetic order is left out", "terminating_element": null, "segregated_element": null, "method": "Periodic cells of alternating semiconductor and contact, each with two interfaces and its own orientation of the contact, which takes the strain. The learned potential PET-MAD chose each cell's endings and arrangement. Our DFT code then relaxed all but the semiconductor's middle in r²SCAN (PAW, 480 eV). A barrier joins r²SCAN's Fermi level to the bulk's HSE06 band edges through the electrostatic potential in that middle, with spin–orbit coupling in the valence edge. It and the interface energy are means of the cell's two interfaces. The interface energy is against the bulk semiconductor and the strained contact, whose strain energy is the learned potential's, at the chemical potentials given, which are in the middle of any range that is left free, and against the pure element for any added atoms. That with no reservoir has each cell at the potentials that favour it least, of those that the two crystals allow. A relaxation has settled once its forces are under 0.12 eV/Å and the next step promises under 0.03 eV, or once they are under 0.35 eV/Å and two steps have gained under 0.03 eV.", "check_against_measurements": {"summary": "This method failed its comparison with measurements on such contacts. Against published barriers of 12 compound contacts on Si and Ge, half of them sputtered nitrides and most with one reading, it was 0.30 eV off (root mean square). The difference between two contacts was 0.36 eV off, which is worse than the 0.26 eV of predicting none, and had the right sign in only 7 of 18 pairs that differ by 0.2 eV or more. Three of the nitrides, including the worst miss, had an amorphous layer at the interface, which the calculation lacks, but it fails without them too. SiGe and interface energies are unchecked. So these values are this method's, and aren't known to be a real contact's.", "properties": {}}, "notes": ["with one cell, the barrier is that of the arrangement found, and another search could give a different one", "every interface is clean and at 0 K; the search lets the outer 3 to 4 Å of each crystal mix, which for a reactive metal can take up most or all of the contact, as that may be only 11 Å thick", "the search is short and can miss the lowest arrangement, and the barriers have no image lowering or band bending", "the k-mesh is shifted to leave out the zone's centre, so states at a band's very edge aren't sampled; a negative barrier means that the Fermi level lies in the band, and its size is rough", "VASP supplied the band edges' small steps from the k-mesh to the true extrema, and the spin–orbit shift", "SiGe is an ordered crystal, which stands for the alloy with equal parts"], "electron_barrier_eV": 0.74, "hole_barrier_eV": 0.29, "hse06_band_gap_eV": 1.03, "interface_energy_J_per_m2": 0.75, "interface_energy_with_no_reservoir_J_per_m2": 0.77, "values_are": "means over the cells", "cells_without_a_result": 0, "barrier_standard_error_eV": 0.14, "barrier_standard_error_is": "from the 0.14 eV by which such a contact's cells usually scatter", "chemical_potentials_against_the_elements_eV": {"Si": 0.01, "Ge": 0.01, "Ag": -0.01, "Sn": -0.04}, "cells": [{"contact_face": "(011)", "contact_strains_percent": [-0.4, -5.7], "area_angstrom2": 107.6, "formula": "Ag53Ge63Si56Sn23", "electron_barrier_eV": 0.74, "hole_barrier_eV": 0.29, "interface_energy_J_per_m2": 0.75, "k_mesh": [4, 2, 1], "largest_force_eV_per_angstrom": 0.035, "relaxation_settled": true, "thickest_mixed_layer_angstrom": 0.0, "contact_atoms": 76, "contact_atoms_over_3.6_angstrom_from_the_semiconductors": 55, "structure_from_the_learned_potential": {"lattice_angstrom": [[3.921, 7.841, 0.0], [-11.762, 3.921, 0.0], [-2.764, 4.898, 38.119]], "species": ["Ag", "Ag", "Ag", "Ag", "Ag", "Ag", "Ag", "Ag", "Ag", "Ag", "Ag", "Ag", "Ag", "Ag", "Ag", "Sn", "Sn", "Sn", "Sn", "Sn", "Ge", "Ge", "Ge", "Ge", "Ge", "Ge", "Ge", "Ge", "Si", "Si", "Si", "Si", "Si", "Si", "Si", "Ge", "Ge", "Ge", "Ge", "Ge", "Ge", "Ge", "Si", "Si", "Si", "Si", "Si", "Si", "Si", "Ge", "Ge", "Ge", "Ge", "Ge", "Ge", "Ge", "Si", "Si", "Si", "Si", "Si", "Si", "Si", "Ge", "Ge", "Ge", "Ge", "Ge", "Ge", "Ge", "Si", "Si", "Si", "Si", "Si", "Si", "Si", "Ge", "Ge", "Ge", "Ge", "Ge", "Ge", "Ge", "Si", "Si", "Si", "Si", "Si", "Si", "Si", "Ge", "Ge", "Ge", "Ge", "Ge", "Ge", "Ge", "Si", "Si", "Si", "Si", "Si", "Si", "Si", "Ge", "Ge", "Ge", "Ge", "Ge", "Ge", "Ge", "Si", "Si", "Si", "Si", "Si", "Si", "Si", "Ge", "Ge", "Ge", "Ge", "Ge", "Ge", "Ge", "Si", "Si", "Si", "Si", "Si", "Si", "Si", "Ge", "Ge", "Ge", "Ge", "Ge", "Ge", "Sn", "Sn", "Sn", "Sn", "Sn", "Sn", "Ag", "Ag", "Ag", "Ag", "Ag", "Ag", "Ag", "Ag", "Ag", "Ag", "Ag", "Ag", "Ag", "Ag", "Ag", "Ag", "Ag", "Sn", "Sn", "Sn", "Sn", "Sn", "Sn", "Ag", "Ag", "Ag", "Ag", "Ag", "Ag", "Ag", "Ag", "Ag", "Ag", "Ag", "Ag", "Ag", "Ag", "Ag", "Ag", "Ag", "Ag", "Sn", "Sn", "Sn", "Sn", "Sn", "Sn", "Ag", "Ag", "Ag"], "cartesian_positions_angstrom": [[-0.196, 4.221, -15.032], [-2.938, 8.104, -14.873], [-9.179, 4.177, -14.704], [-6.468, 3.213, -14.628], [-9.03, 7.004, -14.56], [-0.016, 7.14, -14.56], [-7.72, 10.714, -14.192], [-5.402, 6.643, -13.972], [-2.505, 2.727, -13.926], [0.321, 1.719, -13.778], [-2.35, 5.583, -13.607], [-5.261, 9.436, -13.538], [1.772, 5.316, -13.244], [-1.252, 9.265, -12.921], [-4.679, 4.175, -12.549], [-7.556, 7.935, -12.297], [-7.66, 3.844, -12.196], [-0.458, 3.994, -12.102], [-3.576, 7.601, -11.999], [0.884, 7.904, -11.975], [3.563, 7.867, -11.814], [-7.799, 5.913, -10.535], [-3.961, 2.46, -10.503], [-7.812, 9.809, -10.407], [-3.888, 9.736, -10.401], [-0.043, 2.004, -10.388], [0.019, 5.967, -10.355], [-3.932, 5.453, -10.349], [-9.767, 5.906, -9.116], [-2.024, 2.033, -9.047], [-5.847, 1.998, -9.038], [-5.907, 5.856, -9.038], [-5.856, 9.808, -9.036], [-1.968, 5.864, -9.004], [1.987, 5.824, -9.01], [-9.796, 3.948, -7.671], [1.934, 7.851, -7.679], [-1.958, 7.862, -7.65], [-5.873, 7.837, -7.651], [-9.776, 7.805, -7.622], [-5.916, 3.925, -7.606], [-1.934, 3.93, -7.582], [-0.012, 0.013, -6.275], [0.027, 3.914, -6.226], [-7.867, 3.924, -6.233], [-7.822, 7.836, -6.24], [-0.002, 7.838, -6.252], [-3.929, 3.927, -6.239], [-3.919, 7.846, -6.25], [0.0, 1.96, -4.852], [0.0, 5.881, -4.852], [-7.841, 5.881, -4.852], [-7.841, 9.802, -4.852], [-3.921, 1.96, -4.852], [-3.921, 5.881, -4.852], [-3.921, 9.802, -4.852], [-5.881, 9.802, -3.465], [-9.802, 5.881, -3.465], [-5.881, 1.96, -3.465], [-5.881, 5.881, -3.465], [1.96, 5.881, -3.465], [-1.96, 1.96, -3.465], [-1.96, 5.881, -3.465], [-9.802, 3.921, -2.079], [1.96, 3.921, -2.079], [-5.881, 3.921, -2.079], [-5.881, 7.841, -2.079], [1.96, 7.841, -2.079], [-1.96, 3.921, -2.079], [-1.96, 7.841, -2.079], [-3.921, 7.841, -0.693], [-7.841, 3.921, -0.693], [0.0, 7.841, -0.693], [-3.921, 3.921, -0.693], [-7.841, 7.841, -0.693], [0.0, 0.0, -0.693], [0.0, 3.921, -0.693], [-3.921, 9.802, 0.693], [-7.841, 5.881, 0.693], [-3.921, 1.96, 0.693], [-3.921, 5.881, 0.693], [-7.841, 9.802, 0.693], [0.0, 1.96, 0.693], [0.0, 5.881, 0.693], [-1.96, 5.881, 2.079], [-5.881, 1.96, 2.079], [1.96, 5.881, 2.079], [-1.96, 1.96, 2.079], [-5.881, 5.881, 2.079], [-5.881, 9.802, 2.079], [-9.802, 5.881, 2.079], [-1.96, 7.841, 3.465], [-5.881, 3.921, 3.465], [1.96, 7.841, 3.465], [-1.96, 3.921, 3.465], [-5.881, 7.841, 3.465], [-9.802, 3.921, 3.465], [1.96, 3.921, 3.465], [0.0, 3.921, 4.852], [0.0, 7.841, 4.852], [-7.841, 7.841, 4.852], [0.0, 0.0, 4.852], [-3.921, 3.921, 4.852], [-3.921, 7.841, 4.852], [-7.841, 3.921, 4.852], [0.009, 5.877, 6.242], [-3.901, 1.951, 6.237], [-7.86, 9.803, 6.241], [0.001, 1.957, 6.256], [-3.913, 5.882, 6.241], [-3.931, 9.807, 6.218], [-7.852, 5.88, 6.268], [-1.965, 9.76, 7.576], [-5.889, 9.885, 7.6], [-1.948, 5.882, 7.628], [-5.867, 5.884, 7.638], [-1.954, 1.938, 7.657], [1.951, 5.826, 7.658], [-9.822, 5.883, 7.689], [-5.886, 7.933, 8.931], [-5.846, 3.846, 8.953], [1.967, 7.784, 9.025], [-1.931, 3.931, 9.02], [-1.97, 7.841, 9.021], [-9.823, 3.937, 9.114], [1.918, 3.891, 9.135], [-3.972, 7.884, 10.375], [-3.899, 3.873, 10.382], [-0.004, 7.86, 10.404], [-7.755, 3.88, 10.394], [-7.781, 7.844, 10.4], [3.863, 7.765, 10.515], [-0.081, 3.924, 10.561], [-4.537, 5.859, 11.58], [-7.147, 5.862, 11.6], [-3.455, 1.931, 11.781], [-3.749, 9.803, 11.826], [-0.278, 5.954, 11.835], [-7.986, 9.707, 11.886], [-0.374, 1.888, 12.244], [-2.552, 6.282, 13.368], [-5.861, 9.971, 13.456], [-5.515, 2.237, 13.547], [1.682, 5.995, 13.634], [-8.108, 6.177, 14.018], [-2.346, 1.051, 14.096], [-5.253, 5.046, 14.187], [-10.485, 4.749, 14.453], [-3.684, 8.58, 14.87], [-0.982, 4.685, 14.986], [1.631, 3.687, 15.226], [-0.924, 7.762, 15.23], [-7.568, 3.659, 15.228], [-3.455, 3.286, 15.604], [-6.15, 7.4, 15.587], [3.104, 7.185, 15.784], [-3.293, 6.107, 16.177], [-5.928, 10.158, 16.222], [-0.65, 2.193, 16.163], [0.781, 5.9, 16.913], [-1.884, 9.859, 16.945], [-8.386, 5.879, 16.968], [0.895, 8.753, 17.249], [-5.644, 4.85, 17.27], [-8.215, 8.715, 17.34], [-1.638, 4.39, 17.885], [-4.275, 8.316, 17.859], [-10.798, 4.428, 17.863], [-1.489, 7.258, 18.181], [-8.031, 3.342, 18.269], [1.142, 3.343, 18.229], [2.566, 6.97, 19.032], [-3.986, 3.057, 19.006], [-6.571, 6.974, 19.058], [-3.8, 5.89, 19.411], [-6.428, 9.817, 19.456], [-1.202, 1.959, 19.386], [0.221, 5.508, 19.871], [-2.424, 9.418, 19.903], [-8.947, 5.541, 19.931], [0.338, 8.364, 20.243], [-6.199, 4.455, 20.304], [-8.769, 8.376, 20.325], [-2.063, 4.17, 21.068], [-4.741, 8.09, 21.073], [-11.278, 4.151, 21.072], [-1.88, 6.955, 21.467], [-8.499, 3.1, 21.466], [0.652, 3.066, 21.475], [-4.509, 2.714, 21.941], [-7.136, 6.639, 22.09], [1.983, 6.609, 21.978], [-4.39, 5.565, 22.336], [-6.947, 9.496, 22.509], [-1.781, 1.618, 22.311]]}, "structure_relaxed_in_r2scan": {"lattice_angstrom": [[3.921, 7.841, 0.0], [-11.762, 3.921, 0.0], [-2.71, 4.906, 38.066]], "species": ["Ag", "Ag", "Ag", "Ag", "Ag", "Ag", "Ag", "Ag", "Ag", "Ag", "Ag", "Ag", "Ag", "Ag", "Ag", "Sn", "Sn", "Sn", "Sn", "Sn", "Ge", "Ge", "Ge", "Ge", "Ge", "Ge", "Ge", "Ge", "Si", "Si", "Si", "Si", "Si", "Si", "Si", "Ge", "Ge", "Ge", "Ge", "Ge", "Ge", "Ge", "Si", "Si", "Si", "Si", "Si", "Si", "Si", "Ge", "Ge", "Ge", "Ge", "Ge", "Ge", "Ge", "Si", "Si", "Si", "Si", "Si", "Si", "Si", "Ge", "Ge", "Ge", "Ge", "Ge", "Ge", "Ge", "Si", "Si", "Si", "Si", "Si", "Si", "Si", "Ge", "Ge", "Ge", "Ge", "Ge", "Ge", "Ge", "Si", "Si", "Si", "Si", "Si", "Si", "Si", "Ge", "Ge", "Ge", "Ge", "Ge", "Ge", "Ge", "Si", "Si", "Si", "Si", "Si", "Si", "Si", "Ge", "Ge", "Ge", "Ge", "Ge", "Ge", "Ge", "Si", "Si", "Si", "Si", "Si", "Si", "Si", "Ge", "Ge", "Ge", "Ge", "Ge", "Ge", "Ge", "Si", "Si", "Si", "Si", "Si", "Si", "Si", "Ge", "Ge", "Ge", "Ge", "Ge", "Ge", "Sn", "Sn", "Sn", "Sn", "Sn", "Sn", "Ag", "Ag", "Ag", "Ag", "Ag", "Ag", "Ag", "Ag", "Ag", "Ag", "Ag", "Ag", "Ag", "Ag", "Ag", "Ag", "Ag", "Sn", "Sn", "Sn", "Sn", "Sn", "Sn", "Ag", "Ag", "Ag", "Ag", "Ag", "Ag", "Ag", "Ag", "Ag", "Ag", "Ag", "Ag", "Ag", "Ag", "Ag", "Ag", "Ag", "Ag", "Sn", "Sn", "Sn", "Sn", "Sn", "Sn", "Ag", "Ag", "Ag"], "cartesian_positions_angstrom": [[-0.186, 4.243, -15.046], [-2.93, 8.104, -14.897], [-9.18, 4.171, -14.7], [-6.491, 3.194, -14.647], [-9.032, 6.995, -14.58], [-0.024, 7.14, -14.584], [-7.728, 10.749, -14.166], [-5.381, 6.679, -13.938], [-2.486, 2.796, -13.963], [0.329, 1.749, -13.77], [-2.353, 5.601, -13.626], [-5.242, 9.443, -13.549], [1.781, 5.295, -13.239], [-1.24, 9.268, -12.958], [-4.705, 4.178, -12.566], [-7.565, 7.903, -12.27], [-7.658, 3.812, -12.198], [-0.461, 4.021, -12.104], [-3.555, 7.579, -11.978], [0.849, 7.88, -11.974], [3.525, 7.904, -11.793], [-7.8, 5.891, -10.512], [-3.95, 2.477, -10.464], [-7.818, 9.823, -10.422], [-3.905, 9.716, -10.378], [-0.032, 2.027, -10.374], [0.002, 5.98, -10.328], [-3.921, 5.416, -10.319], [-9.766, 5.894, -9.089], [-2.012, 2.041, -9.024], [-5.852, 1.997, -9.028], [-5.902, 5.834, -9.024], [-5.874, 9.798, -9.027], [-1.968, 5.856, -8.97], [1.989, 5.827, -9.011], [-9.799, 3.937, -7.66], [1.937, 7.848, -7.677], [-1.961, 7.862, -7.639], [-5.876, 7.829, -7.65], [-9.769, 7.806, -7.622], [-5.92, 3.916, -7.59], [-1.926, 3.926, -7.558], [-0.011, 0.011, -6.27], [0.04, 3.914, -6.218], [-7.871, 3.922, -6.224], [-7.82, 7.832, -6.238], [-0.0, 7.835, -6.249], [-3.929, 3.925, -6.231], [-3.923, 7.848, -6.25], [0.0, 1.96, -4.852], [0.0, 5.881, -4.852], [-7.841, 5.881, -4.852], [-7.841, 9.802, -4.852], [-3.921, 1.96, -4.852], [-3.921, 5.881, -4.852], [-3.921, 9.802, -4.852], [-5.881, 9.802, -3.465], [-9.802, 5.881, -3.465], [-5.881, 1.96, -3.465], [-5.881, 5.881, -3.465], [1.96, 5.881, -3.465], [-1.96, 1.96, -3.465], [-1.96, 5.881, -3.465], [-9.802, 3.921, -2.079], [1.96, 3.921, -2.079], [-5.881, 3.921, -2.079], [-5.881, 7.841, -2.079], [1.96, 7.841, -2.079], [-1.96, 3.921, -2.079], [-1.96, 7.841, -2.079], [-3.921, 7.841, -0.693], [-7.841, 3.921, -0.693], [0.0, 7.841, -0.693], [-3.921, 3.921, -0.693], [-7.841, 7.841, -0.693], [0.0, 0.0, -0.693], [0.0, 3.921, -0.693], [-3.921, 9.802, 0.693], [-7.841, 5.881, 0.693], [-3.921, 1.96, 0.693], [-3.921, 5.881, 0.693], [-7.841, 9.802, 0.693], [0.0, 1.96, 0.693], [0.0, 5.881, 0.693], [-1.96, 5.881, 2.079], [-5.881, 1.96, 2.079], [1.96, 5.881, 2.079], [-1.96, 1.96, 2.079], [-5.881, 5.881, 2.079], [-5.881, 9.802, 2.079], [-9.802, 5.881, 2.079], [-1.96, 7.841, 3.465], [-5.881, 3.921, 3.465], [1.96, 7.841, 3.465], [-1.96, 3.921, 3.465], [-5.881, 7.841, 3.465], [-9.802, 3.921, 3.465], [1.96, 3.921, 3.465], [0.0, 3.921, 4.852], [0.0, 7.841, 4.852], [-7.841, 7.841, 4.852], [0.0, 0.0, 4.852], [-3.921, 3.921, 4.852], [-3.921, 7.841, 4.852], [-7.841, 3.921, 4.852], [0.011, 5.876, 6.24], [-3.904, 1.951, 6.234], [-7.862, 9.806, 6.244], [-0.003, 1.957, 6.255], [-3.914, 5.884, 6.241], [-3.936, 9.81, 6.216], [-7.854, 5.88, 6.268], [-1.97, 9.763, 7.566], [-5.888, 9.887, 7.604], [-1.944, 5.883, 7.622], [-5.868, 5.886, 7.637], [-1.96, 1.941, 7.656], [1.95, 5.838, 7.664], [-9.824, 5.885, 7.684], [-5.887, 7.936, 8.929], [-5.85, 3.846, 8.949], [1.963, 7.795, 9.033], [-1.938, 3.934, 9.013], [-1.969, 7.847, 9.009], [-9.822, 3.946, 9.114], [1.915, 3.894, 9.124], [-3.966, 7.884, 10.352], [-3.904, 3.878, 10.375], [-0.012, 7.882, 10.406], [-7.756, 3.895, 10.393], [-7.785, 7.854, 10.383], [3.865, 7.775, 10.512], [-0.084, 3.933, 10.545], [-4.545, 5.872, 11.561], [-7.133, 5.885, 11.587], [-3.45, 1.951, 11.789], [-3.773, 9.796, 11.804], [-0.29, 5.968, 11.813], [-7.995, 9.713, 11.874], [-0.38, 1.908, 12.233], [-2.571, 6.24, 13.372], [-5.863, 9.938, 13.463], [-5.559, 2.243, 13.51], [1.666, 5.977, 13.629], [-8.078, 6.167, 14.015], [-2.329, 1.014, 14.094], [-5.245, 5.013, 14.214], [-10.476, 4.733, 14.474], [-3.674, 8.57, 14.909], [-1.002, 4.662, 15.002], [1.607, 3.657, 15.169], [-0.94, 7.75, 15.195], [-7.59, 3.643, 15.2], [-3.43, 3.252, 15.644], [-6.122, 7.379, 15.615], [3.116, 7.184, 15.788], [-3.289, 6.074, 16.184], [-5.93, 10.15, 16.217], [-0.671, 2.184, 16.18], [0.771, 5.882, 16.877], [-1.89, 9.862, 16.923], [-8.395, 5.886, 16.934], [0.854, 8.72, 17.218], [-5.659, 4.834, 17.253], [-8.237, 8.708, 17.31], [-1.626, 4.413, 17.941], [-4.254, 8.336, 17.874], [-10.788, 4.424, 17.859], [-1.496, 7.268, 18.154], [-8.041, 3.36, 18.243], [1.127, 3.348, 18.183], [2.548, 6.963, 19.005], [-3.986, 3.034, 19.004], [-6.569, 6.965, 19.044], [-3.819, 5.87, 19.375], [-6.467, 9.803, 19.413], [-1.225, 1.936, 19.337], [0.254, 5.526, 19.874], [-2.396, 9.441, 19.909], [-8.935, 5.566, 19.918], [0.344, 8.366, 20.263], [-6.2, 4.458, 20.293], [-8.768, 8.378, 20.319], [-2.041, 4.182, 21.056], [-4.725, 8.106, 21.045], [-11.273, 4.159, 21.054], [-1.893, 6.94, 21.406], [-8.523, 3.087, 21.376], [0.624, 3.053, 21.404], [-4.454, 2.767, 21.939], [-7.071, 6.683, 22.084], [2.057, 6.644, 21.984], [-4.365, 5.598, 22.307], [-6.925, 9.528, 22.486], [-1.766, 1.647, 22.281]]}}], "run_times": ["structure search with the learned potential PET-MAD (195 atoms): 1,635 s on 16 vCPUs (AMD EPYC).", "r²SCAN relaxation in our DFT code (195 atoms): 335 s on 16 vCPUs (AMD EPYC).", "r²SCAN single point in our DFT code (195 atoms): 415 s on 60 vCPUs (AMD EPYC)."]}